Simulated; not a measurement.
{"formula": "Cu2Si", "space_group": "C2/c", "property": "relaxed structure and formation energy", "method": {"name": "r²SCAN", "program": "dft", "known_error": "On alloys and other crystals with few anions or none in our tests, it missed measured formation enthalpies by 0.05 eV per atom and volumes by 1.5% on average. Its competing phases and elements may have used any of our builds. Put on one zero, their energies agreed within 0.13 meV per atom in nine of ten, but about one magnetic run in fifty ended in another state."}, "notes": ["A learned potential took the relaxation's first steps, and DFT finished it. No distortion of lower symmetry was looked for, except any that an order of spins or orbitals brings, so the crystal may be unstable against one.", "The hull is built from a list of measured and predicted phases of these elements, in the same method. Most of those were relaxed by a learned potential and then loosely by DFT, which in a few left the potential's cell as it was.", "In our tests the cohesive energies of 22 transition metals missed by 0.4 eV per atom on average, and a compound carries its elements' errors in proportion.", "The states at the Fermi level are averaged over about 0.1 eV.", "A label such as Cu1 counts that element's sites, in the structure's order.", "The formation energy is relative to fcc Cu and diamond Si."], "caution": "Some of these results are doubtful; see the notes after them.", "structure": {"cell": {"a": 4.297, "b": 7.461, "c": 4.742, "beta": 108.83}, "sites": [["Cu", "4e", 0, 0.0793, 0.25], ["Cu", "4e", 0, 0.7451, 0.25], ["Si", "4e", 0, 0.4133, 0.25]], "relaxed_in": "r²SCAN", "before_relaxation": {"source": "a calculated one from the Alexandria database", "space_group": "C2/c", "cell": {"a": 4.33, "b": 7.503, "c": 4.901, "beta": 109.59}, "sites": [["Cu", "4e", 0, 0.0783, 0.25], ["Cu", "4e", 0, 0.7442, 0.25], ["Si", "4e", 0, 0.4125, 0.25]]}}, "values": {"formation_energy_eV_per_atom": 0.042, "energy_above_hull_meV_per_atom": 109, "cohesive_energy_eV_per_atom": 4.11, "band_gap_eV": 0.0, "states_at_fermi_level_per_eV_per_atom": 0.23, "unenhanced_sommerfeld_coefficient_mJ_per_K2_per_mol_of_atoms": 0.54, "density_g_per_cm3": 7.16, "volume_Å3_per_atom": 11.99, "magnetic_order": "none", "dimensions_of_bonding": 3, "is_polar": false, "nearest_neighbours_Å": {"Cu–Cu": 2.48, "Cu–Si": 2.48}, "neighbours": {"Cu1": "7 Cu at 2.48 to 2.71 Å and 5 Si (2 at 2.48, 1 at 2.49 and 2 at 2.64 Å) [cuboctahedron]", "Cu2": "5 Si (1 at 2.48, 2 at 2.49 and 2 at 2.65 Å) and 7 Cu at 2.48 to 2.71 Å [cuboctahedron]", "Si": "10 Cu at 2.48 to 2.65 Å and 2 Si at 2.70 Å [cuboctahedron]"}, "lowest_mixture_of_other_formulas": [{"formula": "Cu4Si", "space_group": "P2_13", "share_of_atoms": 0.833, "formation_energy_eV_per_atom": -0.081, "structure_is_from": "our own calculations"}, {"formula": "Si", "share_of_atoms": 0.167}], "energy_above_that_mixture_meV_per_atom": 109}, "notes_on_the_results": {"notes": ["Another structure of this formula, one from Alexandria in space group P-62m, lies 13 meV per atom below the crystal. That structure has a formation energy of 0.029 eV per atom and 12.0 Å³ per atom, and is listed with 9 atoms in its primitive cell. On its own mesh of k-points, that structure's gap is zero in r²SCAN.", "No lower state came from starting with parallel spins.", "Its electrons could fill whole bands, but these overlap the next by at least 1.92 eV."]}, "run_times": {"relaxation_and_ground_state": ["The learned potential PET-MAD, first guess at the structure, which DFT may not use (6 atoms): 14 s on 4 vCPUs (AMD EPYC).", "r²SCAN single point, 5 runs (6 atoms): from 7 s (448 k-points, light settings) to 21 s (1,440 k-points) on 4 vCPUs (Intel Xeon), summing to 64 s.", "r²SCAN relaxation (6 atoms, 567 k-points, 7 steps): 11 s on 16 vCPUs (Intel Xeon).", "r²SCAN single point with band energies (6 atoms, 648 k-points, bands at 820 k-points): 10 s on 16 vCPUs (Intel Xeon).", "Together these used 11 vCPU-minutes."]}}